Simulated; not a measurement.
{"formula": "Ag2BeGeSe4", "space_group": "I-4", "property": "point defect", "of": {"defect": "V on Ge's site"}, "method": {"name": "HSE06 supercell at one k-point, with the atoms held where r²SCAN left them after a search in PBEsol, and corrected for its size", "program": "VASP 6.6.1, with our DFT code for the band gap and the permittivities, our DFT code for the step to the valence-band top, and pydefect 0.10.1 for the correction", "known_error": "Twelve levels of V to Ni in five semiconductors, none an oxide or halide, lay 0.2 eV too near the valence band on average and up to 0.75. Any check of this hybrid's levels against measurement, here or in the notes, used r²SCAN's step from the supercell's highest filled level to the valence-band top. None was repeated with the hybrid's own step, which is used here. That step is calculated in our DFT code, and is taken to be the same in VASP."}, "notes": ["Charges from +1 to −1 were calculated, in a supercell of 48 atoms whose images lie 10.7 Å apart. There, at one mean-value k-point, away from Γ, VASP relaxed 13 defect structures with PBEsol, and then, with r²SCAN, the best at each charge that the defect held. A relaxation stops, often at its first step in the second functional, once it is predicted to gain under 4 meV more in the first or 8 meV in the second, and that gain is counted. One that runs out of steps may have up to 50 meV left. The size correction (after Kumagai and Oba) uses a static permittivity of 10.4 to 10.8 by axis.", "Where V has a partly filled d or f shell, its levels are less sure, since its structures and spins are r²SCAN's, and a hybrid too can misplace such a shell.", "Only the nearest neighbours are listed, so longer bonds may be left out.", "The remaining notes are on the crystal's structure and ground state.", "r²SCAN puts Cu's and Ag's filled d levels too high, so such a compound's gap is typically 0.6 to 1.1 eV too narrow, and can close."], "values": {"host_band_gap_eV": 1.69, "stable_charges": [0, -1], "transition_levels": [{"charges": "0/-1", "above_valence_band_eV": 0.53, "below_conduction_band_eV": 1.17}]}, "structure": {"cell": {"a": 5.937, "c": 10.444}, "sites": [["Ag", "2a", 0, 0, 0], ["Ag", "2c", 0, 0.5, 0.25], ["Be", "2b", 0, 0, 0.5], ["Ge", "2d", 0, 0.5, 0.75], ["Se", "8g", 0.2022, 0.2414, 0.6183]], "relaxed_in": "r²SCAN", "starting_structure": "a calculated one from the Alexandria database"}, "ground_state": {"method": "r²SCAN", "program": "our DFT code", "energy_above_hull_meV_per_atom": 8, "magnetic_order": "none"}, "notes_on_the_results": {"notes": ["VASP then ran HSE06 on three of the defect's structures and on the perfect cell, with the atoms held. Those are the states that were stable in r²SCAN or might become so, and the hybrid hasn't tested any other charge. The valence-band top is the perfect cell's highest level, moved by HSE06's own step from its k-point to the true top, and the gap of 1.7 eV is HSE06's by our DFT code. The step from the perfect cell's highest filled level to the valence-band top is 0.22 eV, by two HSE06 runs in our DFT code on r²SCAN's structures: the perfect supercell at its one k-point, and the crystal's own cell on a k-mesh. Having only one k-point shifts that level, usually downwards through the exact exchange, and counting the step from it cancels that error.", "As the Fermi level rises through the gap, the defect's charge goes from 0 to −1. (0/−1) lies 0.53 eV above the valence-band top and 1.17 eV below the conduction-band bottom. No positive state was found to be stable in the gap (though the crossing (+1/0) lies only 0.09 eV inside the valence band).", "Counting from the valence-band top, the study from r²SCAN's energies, in the same gap, has (+1/0) at 0.41 eV; (0/−1) at 0.94 eV.", "At a charge of 0, with one unpaired electron and 76% of the atoms' spin on one V, it has 4 Se at 2.39 Å, where Ge had 4 Se at 2.39 Å. At a charge of −1, with two unpaired electrons and 91% of the atoms' spin on one V, it has 4 Se at 2.42 Å, where Ge had 4 Se at 2.39 Å."]}, "run_times": {"this_property": ["Our DFT code, r²SCAN single point (8 atoms, 4×4×4 k-mesh): 5 s on 4 vCPUs (AMD EPYC 9R45).", "Our DFT code, HSE06 single point with band energies (8 atoms, 75 k-points, bands at 3 k-points): 54 s on 16 vCPUs (AMD EPYC).", "Our DFT code, r²SCAN single point with band energies (8 atoms, 5×5×5 k-mesh, bands at 4 k-points): 14 s on 4 vCPUs (AMD EPYC).", "Our DFT code, r²SCAN DFPT Γ-point phonons, permittivity and Born charges with their ground state (8 atoms, 128 k-points, 432-point k-mesh for the density and further k-points of its own for the field's response): 1.7 min on 16 vCPUs (Intel Xeon).", "pydefect, finite-size charge corrections, 14 runs: 1 to 3 s each on 4 vCPUs (AMD EPYC), summing to 28 s.", "Our DFT code, HSE06 single point of the perfect supercell for the step to the valence-band top (48 atoms, 1 k-point): 12 s on 16 vCPUs (Intel Xeon).", "Our DFT code, HSE06 single point with band edges for the step to the valence-band top (8 atoms, 125 k-points): 14 s on 16 vCPUs (Intel Xeon).", "Its runs, timed or not, include those on the perfect crystal, and the semilocal search for the defect's structures."]}}